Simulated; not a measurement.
{"formula": "Ca3HfZr2N6", "space_group": "C2/m", "property": "electronic permittivity and Born charges", "method": {"name": "HSE06 perturbation theory, with the ions held, on the structure from r²SCAN", "program": "dft", "known_error": "In our tests of HSE06 on 19 crystals without moments, the electronic permittivity was typically 2% from the measured one, and at worst 35% too low."}, "notes": ["The indices and the reflectance, at normal incidence, hold well below the gap and above the vibrations, and the polarisability is by Clausius and Mossotti's relation. A single permittivity is a mean over directions, and the single index and the reflectance follow from the mean electronic permittivity. The principal indices are listed lowest first, and the birefringence is their spread.", "Tensors have x along a and y in the plane of a and b, and a Born tensor is that of the atom at its site's listed position, with a row for each direction of the field. An element's sites are numbered in the structure's order.", "The structure's stability wasn't tested in HSE06.", "The values leave out spin–orbit coupling."], "caution": "Some of these results are doubtful; see the notes after them.", "structure": {"cell": {"a": 14.691, "b": 3.3, "c": 6.767, "beta": 105.31}, "sites": [["Ca", "2a", 0, 0, 0], ["Ca", "4i", 0.3335, 0, 0.6664], ["Hf", "2c", 0, 0, 0.5], ["Zr", "4i", 0.3337, 0, 0.1672], ["N", "4i", 0.1578, 0, 0.6016], ["N", "4i", 0.1744, 0, 0.0638], ["N", "4i", 0.4927, 0, 0.2718]], "relaxed_in": "r²SCAN", "starting_structure": "a calculated one from the Alexandria database"}, "values": {"electronic_permittivity": 7.42, "refractive_index": 2.72, "principal_refractive_indices": [2.544, 2.808, 2.809], "birefringence": 0.265, "reflectance_below_the_gap": 0.214, "electronic_polarisability_Å3_per_formula_unit": 25.7, "electronic_permittivity_tensor": [[7.07, 0, 0.7], [0, 7.89, 0], [0.7, 0, 7.29]], "born_charges_e": [{"site": "Ca1", "mean": 2.58, "tensor": [[2.89, 0, -0.59], [0, 2.19, 0], [-0.58, 0, 2.67]]}, {"site": "Ca2", "mean": 2.6, "tensor": [[2.89, 0, -0.59], [0, 2.2, 0], [-0.59, 0, 2.71]]}, {"site": "Hf", "mean": 5.11, "tensor": [[4.41, 0, 1.39], [0, 6.01, 0], [1.39, 0, 4.92]]}, {"site": "Zr", "mean": 5.31, "tensor": [[4.61, 0, 1.41], [0, 6.28, 0], [1.41, 0, 5.03]]}, {"site": "N1", "mean": -3.92, "tensor": [[-3.69, 0, -0.4], [0, -4.21, 0], [-0.4, 0, -3.87]]}, {"site": "N2", "mean": -3.94, "tensor": [[-3.73, 0, -0.4], [0, -4.23, 0], [-0.4, 0, -3.85]]}, {"site": "N3", "mean": -3.89, "tensor": [[-3.72, 0, -0.43], [0, -4.13, 0], [-0.41, 0, -3.82]]}]}, "ground_state": {"method": "r²SCAN", "program": "dft", "energy_above_hull_meV_per_atom": 1, "magnetic_order": "none"}, "notes_on_the_results": {"notes": ["Those differ slightly, which adds to the error of any difference between the runs, and can by itself fail a check.", "The field's first k-mesh was too coarse, so HSE06's response is from a finer one.", "Where the gap without exact exchange is narrow or closed, as it is here, HSE06's electronic permittivity can be far off.", "The remaining notes are on the crystal's structure and ground state.", "At its size, the gap in r²SCAN is typically 20 to 40% too narrow, by our tests, and can be under half the real one."]}, "run_times": {"this_property": ["HSE06 single point (12 atoms, 60 k-points): 20 s on 16 vCPUs (AMD EPYC).", "HSE06 DFPT permittivity and Born charges with their ground state (12 atoms, 60 k-points): 19 min on 16 vCPUs (AMD EPYC).", "r²SCAN DFPT permittivity and Born charges with their ground state (12 atoms, 60 k-points): 71 s on 16 vCPUs (AMD EPYC).", "r²SCAN DFPT permittivity and Born charges with their ground state (12 atoms, 160 k-points, further k-points of its own for the field's response): 66 s on 16 vCPUs (AMD EPYC).", "HSE06 DFPT permittivity and Born charges with their ground state (12 atoms, 225 k-points, further k-points of its own for the field's response): 3.1 min on 32 vCPUs (AMD EPYC).", "Together these used 7.4 vCPU-hours."]}}